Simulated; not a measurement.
{"layers_of": "CH", "formula": "CH", "series": "Only the coverage changes.", "face": "NiSi(111)", "about": "Part of a network of reactions for the thermal atomic layer deposition of NiSi on itself. The slab was cut from the crystal at rev-vdW-DF2's lattice (a = 5.156, b = 3.364, c = 5.600 Å), and is 8.2 Å thick, with its lowest 57% of atoms held and Ni and Si outermost. In rev-vdW-DF2 it had the lowest surface energy, by only 1 to 3%, of 39 endings of 9 low-index faces that aren't polar, each in its smallest cell, at chemical potentials midway between those of the film's equilibria with its two neighbouring solids. In rev-vdW-DF2's tests of this slab with Cl, CO and an adatom, a finer k-mesh than the energies' moved an energy of adsorption by up to 0.01 eV (0.8%), a wider cell (where the site was the same) by 0.009 eV (0.7%), and more held layers by 0.03 eV (2.3%), where the percentages are of those energies' mean size.", "method": "Plane-wave PAW DFT in our DFT code. rev-vdW-DF2 made the structures and vibrations, from starts that learned potentials proposed, and r²SCAN+rVV10, optB88-vdW and RPBE are single points on those structures. optB88-vdW is close kin to rev-vdW-DF2, so their agreement shows little. RPBE has no dispersion, so it binds large fragments too weakly, to the slab and to each other. A star marks what is adsorbed. Energies are electronic, with no zero-point energy unless they say so. PET-MAD ran with D3 dispersion. The slab is Ni42Si48, with its lowest 51 atoms held, in a cell of 1.16 nm² by 25 Å, with a dipole correction. Its k-mesh is 2×2 shifted for structures and 3×3 shifted for energies, which are extrapolated from a Gaussian smearing of 0.2 eV. Each energy had a search for lower electronic states. rev-vdW-DF2's also tested for a magnet, and the other methods have spin only where it found one. Each layer is the lowest that was found with every copy whole and touching the slab, and with no atom of the slab over about 1.8 Å from its site. It has to repeat with the cell, so an order that doesn't fit is missed. Copies may not come within bonding distance, of about 1.25 single bonds, except by metal, Si or B atoms, or as bare P. Nothing here tests a layer against breaking up, or against a compound of the film.", "known_errors": ["Against 9 binding energies of H, O and small molecules on Ru, Rh and Ir, derived from measurements, the mean absolute error was 0.33 eV (29% of the mean size) in rev-vdW-DF2, 0.49 (43%) in r²SCAN+rVV10, 0.33 (29%) in optB88-vdW and 0.29 (25%) in RPBE. In rev-vdW-DF2, all of them were too strong. RPBE's error is mostly that of NH₃ and two alkanes, which it binds too weakly or not at all. In rev-vdW-DF2, 7 differences between them of over 0.2 eV (0.61 on average) were 25% off, and 100% had the right sign. So rev-vdW-DF2 missed our pass mark (0.2 eV and 25%, with differences under 50% off and 85% right in sign). Trends between faces are barely tested. No measured case had a halogen, a precursor or a large ligand, or was on Mo or a compound.", "Against the 7 densest layers seen in vacuum on Ru and Rh, the mean absolute error was 0.10 of a layer (17% of the mean size) in rev-vdW-DF2, 0.14 (23%) in r²SCAN+rVV10, 0.10 (17%) in optB88-vdW and 0.08 (14%) in RPBE. Ours end where one more molecule binds by under 30 kT, partly at assumed temperatures, and Cl's and Br's were 56% and 31% too dense in rev-vdW-DF2, though slow sticking may limit the measured ones. Against 2 measured falls of binding with coverage on Ru, the mean absolute error was 0.18 eV (41% of the mean size) in rev-vdW-DF2, 0.15 (34%) in r²SCAN+rVV10, 0.18 (40%) in optB88-vdW and 0.07 (16%) in RPBE. So rev-vdW-DF2 met our pass mark (20% in the layers, and 0.2 eV and 50% in the falls). No measured case was of a large ligand, or on Mo or a compound.", "For 42 random fragments and faces, a search twice as long from another seed differed by 0.010 eV a copy on average over 216 counts (4% of their mean change with coverage), and 0.24 at worst, where no atom of the slab had moved by over 0.8 Å. Where one had, it was 0.037 eV a copy on average over 69 counts (11% of their mean change with coverage), and 0.23 at worst.", "In 54 random cases with no spin in the narrower cells, VASP's r²SCAN+rVV10 gave the changes in a copy's mean energy with coverage within 0.011 eV of this program's on average (2.4% of their mean size), and 0.05 eV at worst."], "search": "At each count the learned potential PET-MAD began 80 to 96 relaxations, of ordered and random arrangements and of changes to the lowest. Another learned potential also ranked the lowest, with short anneals. DFT relaxed up to 4 of each count, and a lower one may exist.", "reaction": "CH4(g) → CH* + 1.5 H2(g)", "how_to_read": "A further copy's energy is the mean for those added since the row before. Structures have z from the clean slab's highest atom. Distances between copies leave out H. Only the last listed copy vibrates, with everything else still, and it needn't be a typical one.", "clean_face_in_rev-vdW-DF2": {"sides_Å": [[12.21, 0.0], [-3.64, 9.48]], "repeats_of_its_smallest_cell": 3, "work_function_eV": 4.92, "highest_atoms_Å": "Ni -0.80 9.46 -1.69; Ni 4.48 6.30 -1.69; Ni 9.76 3.14 -1.69; Ni 3.29 2.61 -1.37; Ni 4.93 8.94 -1.37; Ni -2.00 5.78 -1.37; Si 1.27 3.45 -0.60; Si 6.56 0.29 -0.60; Si 8.20 6.61 -0.60; Ni 5.72 2.53 -0.51; Ni 7.36 8.85 -0.51; Ni 0.44 5.69 -0.52; Si 0.93 0.04 -0.30; Si 2.57 6.36 -0.30; Si 7.86 3.20 -0.30; Si 4.21 4.40 -0.20; Si 9.50 1.24 -0.20; Si -1.07 7.57 -0.20; Ni 1.14 8.19 -0.25; Ni 6.43 5.03 -0.25; Ni -0.50 1.86 -0.25; Si 4.20 0.91 0.00; Si 5.84 7.23 0.00; Si -1.08 4.07 0.00"}, "layers": [{"copies": 1, "per_nm²": 0.9, "each_further_copy_eV": {"rev-vdW-DF2": 0.94, "r²SCAN+rVV10": 0.95, "optB88-vdW": 0.96, "RPBE": 1.3, "range": "0.36 eV, 35% of their mean size (0.02 eV without RPBE)", "signs": "agree"}, "in_rev-vdW-DF2": {"copies_by_their_bonds": {"C to 1 Ni and 3 Si": 1}, "bonds_to_the_slab_Å": {"C–Ni": "2.30", "C–Si": "1.97 to 1.99"}, "mean_bader_charge_e": -1.69, "work_function_eV": 4.78, "largest_move_of_a_slab_atom_Å": 0.25, "the_last_copy's_wavenumbers_cm-1": "377 401 511 812 864 3003", "structure_Å": "C -2.89 7.97 0.48; H -2.99 7.95 1.57"}}, {"copies": 4, "per_nm²": 3.5, "each_further_copy_eV": {"rev-vdW-DF2": 1.11, "r²SCAN+rVV10": 1.13, "optB88-vdW": 1.12, "RPBE": 1.5, "range": "0.39 eV, 32% of their mean size (0.02 eV without RPBE)", "signs": "agree"}, "mean_of_all_copies_eV": {"rev-vdW-DF2": 1.07, "r²SCAN+rVV10": 1.08, "optB88-vdW": 1.08, "RPBE": 1.45}, "in_rev-vdW-DF2": {"copies_by_their_bonds": {"C to 1 Ni and 3 Si": 2, "C to 3 Si": 1, "C to 1 Ni and 2 Si": 1}, "bonds_to_the_slab_Å": {"C–Ni": "2.01 to 2.30", "C–Si": "1.86 to 2.02"}, "to_the_nearest_other_copy_Å": "3.25 to 5.71", "mean_bader_charge_e": -1.69, "work_function_eV": 4.38, "largest_move_of_a_slab_atom_Å": 0.35, "the_last_copy_is_bonded": "C to 1 Ni and 2 Si", "the_last_copy's_wavenumbers_cm-1": "353 534 631 648 898 3009", "structure_Å": "C -2.92 8.08 0.50; H -3.02 8.04 1.59; C 7.57 1.65 0.48; H 7.46 1.61 1.58; C 2.50 4.87 0.54; H 2.43 4.84 1.63; C 1.07 1.96 0.58; H 1.19 1.98 1.67"}}, {"copies": 6, "per_nm²": 5.2, "each_further_copy_eV": {"rev-vdW-DF2": 1.06, "r²SCAN+rVV10": 1.01, "optB88-vdW": 1.07, "RPBE": 1.49, "range": "0.48 eV, 41% of their mean size (0.06 eV without RPBE)", "signs": "agree"}, "mean_of_all_copies_eV": {"rev-vdW-DF2": 1.07, "r²SCAN+rVV10": 1.06, "optB88-vdW": 1.07, "RPBE": 1.46}, "in_rev-vdW-DF2": {"copies_by_their_bonds": {"C to 1 Ni and 3 Si": 3, "C to 1 Ni and 2 Si": 3}, "bonds_to_the_slab_Å": {"C–Ni": "2.01 to 2.27", "C–Si": "1.86 to 1.99"}, "to_the_nearest_other_copy_Å": "3.28", "mean_bader_charge_e": -1.68, "work_function_eV": 4.16, "largest_move_of_a_slab_atom_Å": 0.31, "the_last_copy_is_bonded": "C to 1 Ni and 2 Si", "the_last_copy's_wavenumbers_cm-1": "369 540 626 647 900 3012", "structure_Å": "C -2.90 8.11 0.54; H -2.97 8.06 1.64; C 7.67 1.79 0.54; H 7.60 1.74 1.64; C 2.38 4.95 0.54; H 2.31 4.90 1.64; C 1.06 1.94 0.60; H 1.13 1.98 1.70; C 7.98 5.10 0.60; H 8.06 5.14 1.70; C 2.70 8.27 0.60; H 2.78 8.30 1.70"}}, {"copies": 8, "per_nm²": 6.9, "mean_of_all_copies_eV": {"rev-vdW-DF2": 1.22, "r²SCAN+rVV10": 1.25, "optB88-vdW": 1.2, "RPBE": 1.59}, "in_rev-vdW-DF2": {"copies_by_their_bonds": {"C to 1 Ni and 3 Si": 3, "C to 1 Ni and 2 Si": 2, "C to 3 Si": 2, "C to 2 Ni and 2 Si": 1}, "bonds_to_the_slab_Å": {"C–Ni": "1.98 to 2.29", "C–Si": "1.84 to 2.07"}, "to_the_nearest_other_copy_Å": "3.11 to 3.33", "mean_bader_charge_e": -1.71, "work_function_eV": 3.98, "largest_move_of_a_slab_atom_Å": 0.85, "the_last_copy_is_bonded": "C to 1 Ni and 3 Si", "the_last_copy's_wavenumbers_cm-1": "355 415 532 842 864 2958", "structure_Å": "C 2.26 4.81 0.59; H 2.10 4.85 1.67; C 6.70 7.07 0.72; H 6.82 7.16 1.82; C 4.60 2.53 1.14; H 5.09 2.55 2.13; C -2.51 7.89 0.62; H -2.48 7.90 1.72; C 8.90 4.85 0.69; H 8.64 4.91 1.76; C 1.01 1.79 0.64; H 1.11 1.86 1.73; C 7.76 1.72 0.50; H 7.67 1.74 1.60; C 3.27 8.00 0.73; H 3.04 8.04 1.80"}}, {"copies": 10, "per_nm²": 8.6, "mean_of_all_copies_eV": {"rev-vdW-DF2": 1.31, "r²SCAN+rVV10": 1.33, "optB88-vdW": 1.29, "RPBE": 1.7}, "in_rev-vdW-DF2": {"copies_by_their_bonds": {"C to 1 Ni and 3 Si": 3, "C to 1 Ni and 2 Si": 3, "C to 2 Ni and 2 Si": 2, "C to 3 Si": 2}, "bonds_to_the_slab_Å": {"C–Ni": "1.98 to 2.32", "C–Si": "1.82 to 2.08"}, "to_the_nearest_other_copy_Å": "2.86 to 3.30", "mean_bader_charge_e": -1.7, "work_function_eV": 3.91, "largest_move_of_a_slab_atom_Å": 1.28, "the_last_copy_is_bonded": "C to 2 Ni and 2 Si", "the_last_copy's_wavenumbers_cm-1": "430 489 589 752 887 2953", "structure_Å": "C 2.54 4.73 0.54; H 2.50 4.71 1.64; C 7.83 1.67 0.50; H 7.77 1.67 1.60; C 6.87 7.24 0.71; H 7.05 7.41 1.78; C 8.91 4.77 0.31; H 8.79 5.08 1.37; C 1.10 1.64 0.64; H 1.23 1.66 1.74; C 3.51 7.91 0.75; H 3.28 7.94 1.83; C -2.54 7.82 0.76; H -3.01 8.04 1.74; C -0.47 5.34 1.31; H 0.21 5.05 2.12; C 4.08 -1.09 1.09; H 4.93 -1.27 1.76; C 5.78 3.66 0.61; H 5.71 3.40 1.68"}}, {"copies": 12, "per_nm²": 10.4, "mean_of_all_copies_eV": {"rev-vdW-DF2": 1.33, "r²SCAN+rVV10": 1.37, "optB88-vdW": 1.31, "RPBE": 1.71}, "in_rev-vdW-DF2": {"copies_by_their_bonds": {"C to 1 Ni and 2 Si": 6, "C to 1 Ni and 3 Si": 6}, "bonds_to_the_slab_Å": {"C–Ni": "2.02 to 2.17", "C–Si": "1.87 to 1.99"}, "to_the_nearest_other_copy_Å": "3.09 to 3.16", "mean_bader_charge_e": -1.7, "work_function_eV": 3.97, "largest_move_of_a_slab_atom_Å": 1.25, "the_last_copy_is_bonded": "C to 1 Ni and 2 Si", "the_last_copy's_wavenumbers_cm-1": "417 567 596 674 920 2968", "structure_Å": "C 5.07 5.99 1.30; H 5.49 5.91 2.31; C 6.00 9.11 0.74; H 6.66 8.94 1.61; C -0.93 5.95 0.74; H -0.26 5.78 1.61; C 4.36 2.79 0.74; H 5.02 2.62 1.61; C 10.35 2.83 1.30; H 10.77 2.75 2.31; C 9.09 8.12 0.53; H 8.82 8.15 1.60; C 8.14 5.01 0.72; H 7.88 5.07 1.78; C 1.22 1.85 0.72; H 0.96 1.91 1.78; C 2.17 4.96 0.53; H 1.90 4.99 1.60; C 2.86 8.17 0.72; H 2.60 8.24 1.78; C 7.45 1.80 0.53; H 7.18 1.83 1.60; C -0.21 9.16 1.30; H 0.21 9.08 2.31"}}, {"copies": 13, "per_nm²": 11.2, "mean_of_all_copies_eV": {"rev-vdW-DF2": 1.42, "r²SCAN+rVV10": 1.46, "optB88-vdW": 1.39, "RPBE": 1.83}, "in_rev-vdW-DF2": {"copies_by_their_bonds": {"C to 1 Ni and 2 Si": 7, "C to 1 Ni and 3 Si": 4, "C to 2 Ni and 2 Si": 1, "C to 3 Si": 1}, "bonds_to_the_slab_Å": {"C–Ni": "1.84 to 2.35", "C–Si": "1.79 to 2.34"}, "to_the_nearest_other_copy_Å": "2.33 to 3.14", "mean_bader_charge_e": -1.67, "work_function_eV": 4.04, "largest_move_of_a_slab_atom_Å": 1.34, "the_last_copy_is_bonded": "C to 1 Ni and 2 Si", "the_last_copy's_wavenumbers_cm-1": "446 550 690 833 940 2913", "structure_Å": "C 2.47 5.00 0.70; H 2.06 5.16 1.71; C -3.08 8.06 0.58; H -3.27 8.09 1.66; C 6.53 9.22 1.18; H 7.30 9.22 1.96; C -0.80 5.66 1.09; H -0.22 5.58 2.02; C -0.61 8.88 0.19; H -0.70 9.45 1.13; C 4.99 3.19 1.11; H 5.81 3.04 1.83; C 7.82 1.70 0.50; H 7.42 1.70 1.54; C 8.28 4.87 0.71; H 7.95 4.92 1.76; C 3.82 8.11 0.25; H 3.45 8.46 1.24; C 5.44 6.14 1.67; H 6.04 5.83 2.54; C 0.98 1.91 0.64; H 0.98 1.84 1.74; C 10.51 2.80 1.49; H 11.09 2.75 2.42; C 5.19 0.26 0.36; H 5.36 0.10 1.45"}}, {"copies": 14, "per_nm²": 12.1, "mean_of_all_copies_eV": {"rev-vdW-DF2": 1.56, "r²SCAN+rVV10": 1.6, "optB88-vdW": 1.54, "RPBE": 1.99}, "in_rev-vdW-DF2": {"copies_by_their_bonds": {"C to 1 Ni and 2 Si": 7, "C to 1 Ni and 3 Si": 3, "C to 3 Si": 2, "C to 2 Ni and 2 Si": 1, "C to 2 Ni and 1 Si": 1}, "bonds_to_the_slab_Å": {"C–Ni": "1.83 to 2.25", "C–Si": "1.79 to 2.19"}, "to_the_nearest_other_copy_Å": "2.55 to 3.15", "mean_bader_charge_e": -1.61, "work_function_eV": 3.97, "largest_move_of_a_slab_atom_Å": 1.4, "the_last_copy_is_bonded": "C to 2 Ni and 1 Si", "the_last_copy's_wavenumbers_cm-1": "458 555 623 733 810 2996", "structure_Å": "C 0.97 1.99 0.59; H 0.82 1.89 1.67; C 3.86 8.11 0.20; H 3.51 8.48 1.19; C -1.04 5.86 1.32; H -0.62 5.83 2.34; C 5.21 3.17 1.18; H 6.06 2.89 1.81; C 5.58 6.26 1.74; H 6.30 6.06 2.55; C 10.58 2.89 1.24; H 11.11 2.79 2.20; C 5.24 0.34 0.40; H 5.43 0.20 1.48; C 8.21 4.89 0.68; H 7.89 4.91 1.73; C -0.79 8.98 0.17; H -0.80 9.59 1.09; C 7.85 1.71 0.47; H 7.55 1.66 1.53; C 6.55 9.35 1.07; H 7.29 9.42 1.87; C 8.98 8.13 0.54; H 8.79 8.16 1.63; C 2.79 4.86 0.80; H 2.27 4.99 1.77; C 1.25 6.99 0.84; H 1.16 7.13 1.93"}}], "denser_layers": "With 15 copies PET-MAD's relaxations left no such layer: two copies came within bonding distance (32 starts). DFT didn't try that count. So the last row is where the search ended, and a real layer may saturate before or after it.", "unevenness": "In rev-vdW-DF2 these counts lie above patches of a thinner and a denser layer: 10 (0.26 eV a cell). Either the copies gather into islands, or the denser layer rebuilds the face, or the cell or the search missed a lower arrangement.", "whether_the_methods_agree_on_further_copies": {"margin_eV": 0.05, "on_each_member's_sign": {"agree": 3, "disagree": 0}, "on_each_pair's_order": {"agree": 2, "disagree": 0, "too_close_to_tell": 1}}, "doubts": ["Some of these results are doubtful; see the notes after them."], "notes_on_the_results": {"doubts": ["With 8, 10, 12, 13, 14 in the cell, atoms of the slab move by up to 1.4 Å, which the listed structures don't show. So those energies include a lifting of atoms or a rebuilding of the face, which wasn't searched for itself. They can lie several eV a cell above the lowest, so no further copy's energy is listed between such a row and the next."]}, "run_times": ["a search for a fragment's layers with the learned potential PET-MAD (122 atoms): 2,241 s on 16 vCPUs (AMD EPYC).", "anneals by molecular dynamics, and relaxations with a learned potential, and not DFT, 8 runs (92 to 118 atoms): 88 to 116 s each on one shared H100.", "relaxations with a learned potential, and not DFT, 8 runs (92 to 118 atoms): 1 to 2 s each on one shared H100.", "rev-vdW-DF2 relaxation of a slab in our DFT code, 26 runs (90 to 118 atoms): 40 to 169 s each on 16 vCPUs (AMD EPYC, Intel Xeon).", "rev-vdW-DF2 single point on a slab in our DFT code, with a search for lower electronic states, 10 runs (90 to 118 atoms): 27 to 421 s each on 16 vCPUs (AMD EPYC).", "r²SCAN+rVV10 single point on a slab in our DFT code, with a search for lower electronic states, 9 runs (90 to 118 atoms): 126 to 229 s each on 16 vCPUs (AMD EPYC).", "optB88-vdW single point on a slab in our DFT code, with a search for lower electronic states, 9 runs (90 to 118 atoms): 44 to 96 s each on 16 vCPUs (AMD EPYC).", "RPBE single point on a slab in our DFT code, with a search for lower electronic states, 9 runs (90 to 118 atoms): 29 to 64 s each on 16 vCPUs (AMD EPYC).", "rev-vdW-DF2 force constants of an adsorbate by finite differences in our DFT code, 8 runs (92 to 118 atoms): 214 to 311 s each on 16 vCPUs (AMD EPYC)."]}